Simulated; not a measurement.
{"formula": "Sc4Ni3Pt2", "space_group": "C2/m", "property": "orbital make-up of the electronic states", "method": {"name": "r²SCAN, with Löwdin's projections of the states", "program": "our DFT code", "known_error": "In our tests on 61 crystals, our DFT code and VASP agreed within 0.05 eV on a centre and 1 point on a share nine times in ten, but another choice of orbitals often changes a share by 10 to 60% of itself, and typically moves a centre by 0.1 eV, or by 0.3 for an early metal's d and 0.7 for a metal's p."}, "notes": ["Our DFT code projects the states on free atoms' orbitals, made orthogonal by Löwdin's method, and our own script averages over energy, so counts and shares are approximate.", "A shell's centre is the mean energy of the middle 80% of its filled states, over all its element's atoms, and its marks are the means around their 10% and 90% points. Its count includes its share of the bonds, so a formally empty shell has one too.", "Energies are from the Fermi level, and states are counted down to −12 eV, or −17 for Sc 3d. A shell may have gaps between its marks, so its centre is a mean and needn't be a level. Weight in a distant band can pull a mark far out, and the centre too.", "Densities of states are of both spins, and are converged to about 5%, except beside narrow peaks and in dips. Those at the Fermi level are averaged over about 0.1 eV, so beside a steep edge they take in its tail.", "The rest of the states lies in shells that aren't named, such as most elements' outer s, or in no orbital, as between the atoms. Most metals' empty p shells aren't projected on, so their neighbours' counts and shares take in part of that weight.", "The d shell of Sc is wide enough to take in part of the neighbours' states, so its weight in the filled states and at the Fermi level can be too high.", "These states are calculated without spin–orbit coupling, which would split Pt 5d."], "structure": {"cell": {"a": 8.192, "b": 4.748, "c": 8.418, "beta": 116.8}, "sites": [["Sc", "4i", 0.1716, 0, 0.3523], ["Sc", "4i", 0.3935, 0, 0.1314], ["Ni", "2a", 0, 0, 0], ["Ni", "4h", 0, 0.2568, 0.5], ["Pt", "4i", 0.2395, 0, 0.7743]], "relaxed_in": "r²SCAN", "starting_structure": "a calculated one from the Alexandria database"}, "values": {"filled_shells": {"Sc 3d": {"electrons_per_atom": 1.9, "centre_eV": -2.5, "lower_mark_eV": -4.7, "upper_mark_eV": -0.4}, "Ni 3d": {"electrons_per_atom": 8.9, "centre_eV": -1.97, "lower_mark_eV": -3.4, "upper_mark_eV": -1.0}, "Pt 5d": {"electrons_per_atom": 9.0, "centre_eV": -4.01, "lower_mark_eV": -4.8, "upper_mark_eV": -2.2}}, "states_at_the_fermi_level_per_eV_per_atom": 0.61, "mean_states_per_eV_per_atom_in_ranges_from_the_fermi_level": {"−1.5 to 0 eV": 0.78, "−0.3 to 0 eV": 0.57, "0 to 0.3 eV": 0.64, "0 to 1.5 eV": 0.83}, "shares_at_the_fermi_level_percent": {"Sc 3d": 40, "Ni 3d": 25, "Pt 5d": 9, "the rest": 26}, "states_at_the_fermi_level_per_eV_per_atom_of_its_element": {"Sc 3d": 0.55, "Ni 3d": 0.45, "Pt 5d": 0.25}}, "ground_state": {"method": "r²SCAN", "program": "our DFT code", "energy_above_hull_meV_per_atom": 77, "magnetic_order": "none"}, "notes_on_the_results": {"notes": ["Within 1.5 eV of the Fermi level the density of states, per eV and atom and averaged over about 0.1 eV, is highest (1.49) at the lower end of that range. Within 1.5 eV of the Fermi level it is lowest (0.56) at −0.20 eV."]}, "run_times": {"this_property": ["Our DFT code, r²SCAN single point with density of states (9 atoms, 9×9×9 k-mesh, 17×17×17 k-mesh for the density of states): 2.3 min on 16 vCPUs (Intel Xeon)."]}}